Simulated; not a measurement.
{"formula": "Ba3Mn2O6", "space_group": "I4/mmm", "property": "phonon spectrum", "method": {"name": "harmonic phonons by finite displacements in r²SCAN+U", "program": "The DFT code for the forces and phonopy 4.13 for the interpolation, with our own scripts for the force constants and sums", "known_error": "In our tests on crystals that r²SCAN makes magnetic metals, the highest optical frequency at Γ, without any longitudinal shift, was typically 4% from the measured one and at worst 19% (12 crystals), but it gave a stable ferromagnet (hcp Co) a large imaginary mode in two programs."}, "notes": ["The force constants are from frozen waves at 4 distinct wavevectors, on a superlattice that is at least 7 Å across.", "The electrons are smeared by 0.15 eV, which weakens any anomaly that comes from the Fermi surface.", "On a superlattice under 10 Å across the displacements may be off by 5% or more, since it has few of the long waves on which they rest.", "The sums over the modes are given whether or not the crystal survives to each temperature, and leave out anharmonicity, thermal expansion, the electrons' part and the spins' part.", "The k-points can move a metal's low modes far: in our tests a denser mesh raised one by half in one metal, and made a large imaginary one real in another.", "An instability that the Fermi surface causes between the calculated wavevectors could be missed, as could a weak one to a uniform strain.", "The Debye temperature is that of a Debye spectrum with the same mean frequency, and can lie far from the usual one, which rests on the sound waves.", "The dispersion's lines are in the reciprocal axes of the conventional cell, and run from Γ up to the wave that doubles the primitive cell. A point with * is interpolated, which is least sure for the lowest branches, and can make a real mode imaginary. On a superlattice under 10 Å across, a low mode with * can be off by half or more, as one was in our test of HfVGe.", "Wavevectors q are in the reciprocal axes of the conventional cell.", "The remaining notes are on the crystal's structure and ground state.", "r²SCAN+U can choose the wrong magnetic order, or give one to a crystal that really has none."], "caution": "Some of these results are doubtful; see the notes after them.", "structure": {"cell": {"a": 3.948, "c": 21.745}, "sites": [["Ba", "2a", 0, 0, 0], ["Ba", "4e", 0, 0, 0.1831], ["Mn", "4e", 0, 0, 0.3995], ["O", "4e", 0, 0, 0.3084], ["O", "8g", 0, 0.5, 0.0872]], "relaxed_in": "r²SCAN+U (U = 1.7 eV on Mn)", "starting_structure": "a calculated one from the Alexandria database"}, "values": {"has_imaginary_modes": false, "highest_frequency_cm-1": 518, "optical_frequencies_at_gamma_cm-1": [71, 71, 91, 91, 124, 136, 156, 156, 164, 164, 168, 189, 231, 235, 235, 241, 241, 262, 302, 302, 308, 308, 329, 366, 376, 436, 436, 438, 438, 518], "frequencies_at_zone_boundary_cm-1": {"q = (0, 0, 1)": [38, 38, 48, 48, 75, 76, 98, 98, 148, 156, 156, 163, 163, 170, 193, 231, 235, 235, 241, 241, 263, 302, 302, 308, 308, 332, 333, 398, 436, 436, 438, 438, 518], "q = (1/2, 0, 1/2)": [88, 93, 93, 93, 96, 98, 105, 112, 129, 180, 181, 197, 197, 202, 231, 269, 274, 274, 281, 302, 313, 329, 330, 342, 342, 365, 366, 373, 394, 395, 401, 436, 445], "q = (1/2, 1/2, 0)": [97, 101, 107, 108, 116, 120, 123, 130, 132, 191, 193, 194, 204, 208, 211, 232, 237, 242, 243, 282, 285, 291, 294, 330, 331, 332, 334, 374, 376, 427, 451, 452, 460]}, "dispersion_cm-1": {"(ζ, 0, 0)": {"ζ = 0": [0, 0, 0, 71, 71, 91, 91, 124, 136, 156, 156, 164, 164, 168, 189, 231, 235, 235, 241, 241, 262, 302, 302, 308, 308, 329, 366, 376, 436, 436, 438, 438, 518], "ζ = 1/2*": [88, 93, 93, 93, 94, 101, 103, 112, 129, 180, 181, 197, 197, 202, 231, 269, 274, 274, 281, 302, 312, 329, 329, 342, 343, 362, 369, 372, 394, 395, 401, 437, 445], "ζ = 1": [38, 38, 48, 48, 75, 76, 98, 98, 148, 156, 156, 163, 163, 170, 193, 231, 235, 235, 241, 241, 263, 302, 302, 308, 308, 332, 333, 398, 436, 436, 438, 438, 518]}, "(ζ, ζ, 0)": {"ζ = 0": [0, 0, 0, 71, 71, 91, 91, 124, 136, 156, 156, 164, 164, 168, 189, 231, 235, 235, 241, 241, 262, 302, 302, 308, 308, 329, 366, 376, 436, 436, 438, 438, 518], "ζ = 1/4*": [70, 79, 88, 93, 109, 109, 110, 113, 123, 175, 187, 191, 203, 216, 225, 226, 232, 274, 288, 288, 296, 318, 321, 331, 334, 356, 356, 357, 383, 390, 441, 446, 455], "ζ = 1/2": [97, 101, 107, 108, 116, 120, 123, 130, 132, 191, 193, 194, 204, 208, 211, 232, 237, 242, 243, 282, 285, 291, 294, 330, 331, 332, 334, 374, 376, 427, 451, 452, 460]}, "(0, 0, ζ)": {"ζ = 0": [0, 0, 0, 71, 71, 91, 91, 124, 136, 156, 156, 164, 164, 168, 189, 231, 235, 235, 241, 241, 262, 302, 302, 308, 308, 329, 366, 376, 436, 436, 438, 438, 518], "ζ = 1/2*": [21, 21, 39, 62, 62, 95, 95, 106, 144, 156, 156, 164, 164, 169, 191, 231, 235, 235, 241, 241, 262, 302, 302, 308, 308, 329, 347, 391, 436, 436, 438, 438, 518], "ζ = 1": [38, 38, 48, 48, 75, 76, 98, 98, 148, 156, 156, 163, 163, 170, 193, 231, 235, 235, 241, 241, 263, 302, 302, 308, 308, 332, 333, 398, 436, 436, 438, 438, 518]}}, "density_of_states": {"bin_width_cm-1": 40, "percent_of_modes": [0, 4, 19, 4, 10, 11, 8, 12, 11, 7, 8, 4, 1]}, "mean_frequency_cm-1": 247, "mean_frequency_by_element_cm-1": {"Ba": 110, "Mn": 256, "O": 313}, "debye_temperature_of_the_mean_frequency_K": 475, "widest_gap_cm-1": 8, "branch_groups": [{"branches": 9, "range_cm-1": [0, 148], "kinetic_energy_percent": {"Ba": 90}}, {"branches": 24, "range_cm-1": [156, 518], "kinetic_energy_percent": {"O": 74, "Mn": 23}}], "zero_point_energy_meV_per_atom": 46.0, "vibrational_free_energy_meV_per_atom": {"50 K": 46, "100 K": 43, "200 K": 31, "298 K": 8, "600 K": -100, "1000 K": -302}, "vibrational_entropy_J_per_K_mol_atoms": {"50 K": 2.0, "100 K": 7.1, "200 K": 17.5, "298 K": 25.7, "600 K": 41.9, "1000 K": 54.4}, "isochoric_heat_capacity_J_per_K_mol_atoms": {"50 K": 4.3, "100 K": 11.0, "200 K": 18.9, "298 K": 21.8, "600 K": 24.1, "1000 K": 24.6}, "isochoric_specific_heat_at_298_K_J_per_g_K": 0.388, "mean_on_site_force_constant_N_per_m": {"Ba": 111, "Mn": 237, "O": 100}, "rms_displacement_along_one_axis_at_298_K_Å": {"Ba": 0.078, "Mn": 0.067, "O": 0.09}, "rms_displacement_along_one_axis_at_0_K_Å": {"Ba": 0.035, "Mn": 0.038, "O": 0.062}, "rms_displacement_by_axis_at_298_K_Å": {"Ba": {"c": 0.077, "perpendicular to c": 0.078}, "Mn": {"c": 0.073, "perpendicular to c": 0.063}, "O": {"c": 0.097, "perpendicular to c": 0.087}}}, "ground_state": {"method": "r²SCAN+U", "program": "dft", "energy_above_hull_meV_per_atom": 56, "magnetic_order": "antiferromagnetic", "kind_of_order_is_decided_in_this_method": false}, "notes_on_the_results": {"notes": ["The zone's boundary is listed only where a wave doubles the cell. The softest mode there has 65% of its kinetic energy on Ba, 19% on Mn and 16% on O, and moves the atoms mostly perpendicular to c. Ba moves furthest.", "It's calculated as a metal, without LO–TO splitting, so if the real crystal has a gap, the top of each band of modes may be too low.", "The forces are those of its calculated antiferromagnetic order at 0 K.", "The remaining notes are on the crystal's structure and ground state.", "The Mn ions lie on a symmetry axis and, by a rough count from the net moment, may have their d level partly filled, and no run started from a Jahn–Teller distortion that alternates from ion to ion. So r²SCAN+U could have missed a gap that needs such a distortion, or an order of the orbitals or charges.", "The crystal comes out as a metal with its U, which suits insulators: a U favours moments, and an order of charges or orbitals that would open a gap can be missed."]}, "run_times": {"this_property": ["r²SCAN+U single point, 34 runs (spin-polarised): from 23 s (22 atoms, 196 k-points) to 3.0 min (44 atoms, 98 k-points) on 16 vCPUs, summing to 43 min.", "phonopy, phonon spectrum and thermal properties from given force constants (11 atoms): 2 s on 4 vCPUs (Intel Xeon).", "phonopy, phonon density of states from given force constants (11 atoms): 1 s on 4 vCPUs (Intel Xeon).", "phonopy, phonon dispersion from given force constants (11 atoms): 1 s on 4 vCPUs (Intel Xeon).", "Together these used 12 vCPU-hours."]}}